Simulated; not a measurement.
{"formula": "TiFeRhGe", "space_group": "F-43m", "property": "plasma frequency and Fermi velocity", "method": {"name": "r²SCAN", "program": "The DFT code and BoltzTraP2 26.3.1", "known_error": "In our tests on 28 metals, its plasma frequencies missed the measured ones by 13% in the median and were mostly too high, most of all in the magnets Fe and FeSn, at 1.7 and 2.6 times the measured."}, "notes": ["BoltzTraP2 interpolated the bands from 450 irreducible k-points. The sums over the Fermi surface are at 300 K, without spin–orbit coupling, averaged over magnetic domains. The plasma frequency is Drude's, unscreened. All electrons are taken to have one mean free path λ, which isn't calculated. Correlations that make electrons heavier are left out.", "These are the figures of the magnetic order that is given, and can change much with that order.", "The remaining notes are on the crystal's structure and ground state.", "r²SCAN puts the magnetic metals Cr, Fe and Co too low in energy beside many of their compounds, so one that has been made can seem unstable, most of all where that element is among its competing phases.", "r²SCAN can give a metal moments that are too large, or that the real one lacks, and can choose the wrong order."], "caution": "The crystal's structure or ground state is in some doubt; see the notes after the results.", "values": {"plasma_frequency_eV": 2.78, "rms_fermi_velocity_1e5_m_per_s": 3.67, "resistivity_times_mean_free_path_1e-16_ohm_m2": 23.8}, "structure": {"cell": {"a": 5.985}, "sites": [["Ti", "4a", 0, 0, 0], ["Fe", "4c", 0.25, 0.25, 0.25], ["Rh", "4d", 0.75, 0.75, 0.75], ["Ge", "4b", 0.5, 0.5, 0.5]], "relaxed_in": "r²SCAN", "starting_structure": "a calculated one from the Open Quantum Materials Database"}, "ground_state": {"method": "r²SCAN", "program": "dft", "energy_above_hull_meV_per_atom": 74, "magnetic_order": "antiferromagnetic"}, "notes_on_the_results": {"notes": ["On their own k-mesh, these sums have 0.30 states per eV and atom at the Fermi level.", "The remaining notes are on the crystal's structure and ground state.", "In its magnetic order, a distortion strains the crystal by up to 0.5%, which is averaged out in the structure that is given."]}, "run_times": {"this_property": ["r²SCAN single point with band energies, 5 runs (8 atoms, 810 k-points, spin-polarised): from 21 s (bands at 450 k-points) to 48 s (bands at 320 k-points) on 16 vCPUs, summing to 2.3 min.", "BoltzTraP2, band interpolation and Boltzmann transport, 3 runs (8 atoms, 8 bands): from 3 s (75 irreducible k-points) to 5 s (450 irreducible k-points) on 4 vCPUs (AMD EPYC), summing to 11 s.", "Together these used 38 vCPU-minutes."]}}